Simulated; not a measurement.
{"formula": "NdBi2O4Br", "space_group": "P4/mmm", "property": "Bader charges", "method": {"name": "r²SCAN, with Bader's analysis of the density", "program": "our DFT code", "known_error": "In our tests on ten compounds of lanthanides with 4f in the core, our DFT code's charge on the lanthanide was 0.03 to 0.08 e higher than VASP's, and no other element's differed by more."}, "notes": ["A Bader charge is not an oxidation state: in a salt it's usually smaller, and in an alloy it also counts how the atoms share the space.", "Our own script averages the atoms' charges, and gives any maximum of the density on a bond between two like atoms of a non-metal or metalloid to those atoms.", "The values leave out spin–orbit coupling.", "The remaining notes are on the crystal's structure and ground state.", "Nd is calculated as trivalent, with its 4f electrons held in the core, so their moment and levels are left out. Its PAW file is pslibrary's, regenerated with an added f projector that was set by agreement with VASP.", "The gap in r²SCAN is typically 20 to 30% too narrow, by our tests.", "With spin–orbit coupling a gap in r²SCAN is usually too narrow, so it needn't be nearer the real one than the gap without.", "The ground state's values with spin–orbit coupling are our DFT code's without it, plus the changes that VASP finds in r²SCAN, since our DFT code can't add it with our PAW files that hold 4f electrons in the core."], "caution": "The crystal's structure or ground state is in some doubt; see the notes after the results.", "values": {"mean_charges_e": {"Nd": 2.26, "Bi": 1.87, "O": -1.32, "Br": -0.72}, "mean_basin_volumes_Å3": {"Nd": 15.8, "Bi": 20.5, "O": 13.7, "Br": 33.6}}, "structure": {"cell": {"a": 3.945, "c": 9.344}, "sites": [["Nd", "1a", 0, 0, 0], ["Bi", "2h", 0.5, 0.5, 0.272], ["O", "4i", 0, 0.5, 0.1571], ["Br", "1b", 0, 0, 0.5]], "relaxed_in": "r²SCAN", "starting_structure": "a measured one from the Crystallography Open Database"}, "ground_state": {"method": "r²SCAN", "program": "our DFT code", "energy_above_hull_meV_per_atom": 0, "magnetic_order_without_4f_moments": "none"}, "notes_on_the_results": {"notes": ["The remaining notes are on the crystal's structure and ground state.", "The ground state's band edges weren't searched for again with spin–orbit coupling, so its gap with that may be too wide."]}, "run_times": {"this_property": ["Our DFT code, r²SCAN single point with Bader charges (8 atoms, 256 k-points): 8 s on 4 vCPUs (AMD EPYC)."]}}